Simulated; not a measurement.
{"formula": "Ba2SrAg3Bi4", "space_group": "P-4m2", "property": "orbital make-up of the electronic states", "method": {"name": "r²SCAN+rVV10, with Löwdin's projections of the states", "program": "our DFT code", "known_error": "In our tests on 61 crystals, our DFT code and VASP agreed within 0.05 eV on a centre and 1 point on a share nine times in ten, but another choice of orbitals often changes a share by 10 to 60% of itself, and typically moves a centre by 0.1 eV, or by 0.3 for an early metal's d and 0.7 for a metal's p."}, "notes": ["Our DFT code projects the states on free atoms' orbitals, made orthogonal by Löwdin's method, and our own script averages over energy, so counts and shares are approximate.", "A shell's centre is the mean energy of the middle 80% of its filled states, over all its element's atoms, and its marks are the means around their 10% and 90% points. Its count includes its share of the bonds, so a formally empty shell has one too.", "Energies are from the Fermi level, and states are counted down to −12 eV, or −17 for Ba 5p, Bi 6s and Bi 6p. A shell may have gaps between its marks, so its centre is a mean and needn't be a level. Weight in a distant band can pull a mark far out, and the centre too.", "Densities of states are of both spins, and are converged to about 5%, except beside narrow peaks and in dips. Those at the Fermi level are averaged over about 0.1 eV, so beside a steep edge they take in its tail.", "The rest of the states lies in shells that aren't named, such as most elements' outer s, or in no orbital, as between the atoms. Most metals' empty p shells aren't projected on, so their neighbours' counts and shares take in part of that weight.", "The empty d shells of Ba and Sr are projected on for the shares, and not for the counts.", "The d shells of Ba and Sr are wide enough to take in part of the neighbours' states, so their weight at the Fermi level can be too high.", "These states are calculated without spin–orbit coupling, which would split Ba 5p and Bi 6p."], "structure": {"cell": {"a": 4.99, "c": 12.725}, "sites": [["Ba", "2g", 0, 0.5, 0.2721], ["Sr", "1a", 0, 0, 0], ["Ag", "1b", 0.5, 0.5, 0], ["Ag", "2g", 0, 0.5, 0.6231], ["Bi", "1c", 0.5, 0.5, 0.5], ["Bi", "1d", 0, 0, 0.5], ["Bi", "2g", 0, 0.5, 0.8441]], "relaxed_in": "r²SCAN+rVV10", "starting_structure": "a calculated one from the Alexandria database"}, "values": {"filled_shells": {"Ba 5p": {"electrons_per_atom": 6.0, "centre_eV": -14.25, "lower_mark_eV": -14.3, "upper_mark_eV": -14.1}, "Ag 4d": {"electrons_per_atom": 9.9, "centre_eV": -4.86, "lower_mark_eV": -5.4, "upper_mark_eV": -4.1}, "Bi 6s": {"electrons_per_atom": 1.8, "centre_eV": -10.85, "lower_mark_eV": -11.9, "upper_mark_eV": -7.4}, "Bi 6p": {"electrons_per_atom": 4.2, "centre_eV": -2.23, "lower_mark_eV": -5.1, "upper_mark_eV": -0.8}}, "states_at_the_fermi_level_per_eV_per_atom": 0.14, "mean_states_per_eV_per_atom_in_ranges_from_the_fermi_level": {"−1.5 to 0 eV": 0.49, "−0.3 to 0 eV": 0.16, "0 to 0.3 eV": 0.13, "0 to 1.5 eV": 0.36}, "shares_at_the_fermi_level_percent": {"Bi 6p": 61, "Ba 5d": 16, "Ag 4d": 7, "Bi 6s": 5, "Sr 4d": 3, "the rest": 8}, "states_at_the_fermi_level_per_eV_per_atom_of_its_element": {"Ba 5d": 0.12, "Sr 4d": 0.037, "Ag 4d": 0.033, "Bi 6s": 0.019, "Bi 6p": 0.22}}, "ground_state": {"method": "r²SCAN+rVV10", "program": "our DFT code", "energy_above_hull_meV_per_atom": 74, "magnetic_order": "none"}, "notes_on_the_results": {"notes": ["Within 1.5 eV of the Fermi level the density of states, per eV and atom and averaged over about 0.1 eV, is highest (0.87) at −1.40 eV. It stays above half of that from −2.43 to −0.73 eV, which reaches beyond those 1.5 eV. Within 1.5 eV of the Fermi level it is lowest (0.11) at +0.50 eV."]}, "run_times": {"this_property": ["Our DFT code, r²SCAN+rVV10 single point with density of states, 2 runs (10 atoms, 147 k-points, 1,014-point k-mesh for the density of states): 41 to 44 s each on 16 vCPUs (AMD EPYC).", "Of these, the runs added for the analysis of the shells (methods run: r²SCAN+rVV10) used 12 vCPU-minutes.", "Of these, the runs added for the analysis of the Fermi level (methods run: r²SCAN+rVV10) used 11 vCPU-minutes.", "A calculation may also rest on runs that weren't added for it."]}}